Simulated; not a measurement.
{"formula": "Nb2Ru5Si", "space_group": "Pbam", "property": "relaxed structure and formation energy", "method": {"name": "r²SCAN", "program": "dft", "known_error": "On alloys and other crystals with few anions or none in our tests, it missed measured formation enthalpies by 0.05 eV per atom and volumes by 1.5% on average. Its competing phases and elements may have used any of our builds. Put on one zero, their energies agreed within 0.13 meV per atom in nine of ten, but about one magnetic run in fifty ended in another state."}, "notes": ["A learned potential took the relaxation's first steps, and DFT finished it. No distortion of lower symmetry was looked for, except any that an order of spins or orbitals brings, so the crystal may be unstable against one.", "The hull is built from a list of measured and predicted phases of these elements, in the same method. Most of those were relaxed by a learned potential and then loosely by DFT, which in a few left the potential's cell as it was.", "In our tests the cohesive energies of 22 transition metals missed by 0.4 eV per atom on average, and a compound carries its elements' errors in proportion.", "The states at the Fermi level are averaged over about 0.1 eV.", "A label such as Ru1 counts that element's sites, in the structure's order.", "The formation energy is relative to bcc Nb, hcp Ru and diamond Si.", "Our list of phases has no other structure of this formula, so none was compared."], "structure": {"cell": {"a": 5.367, "b": 10.42, "c": 4.081}, "sites": [["Nb", "4g", 0.165, 0.1392, 0], ["Ru", "2b", 0, 0, 0.5], ["Ru", "4g", 0.176, 0.3934, 0], ["Ru", "4h", 0.0958, 0.7413, 0.5], ["Si", "2d", 0, 0.5, 0.5]], "relaxed_in": "r²SCAN", "before_relaxation": {"source": "a guess, made by putting other elements into another crystal's structure, and relaxing or resizing it with learned potentials", "space_group": "Pbam", "cell": {"a": 5.366, "b": 10.276, "c": 4.159}, "sites": [["Nb", "4g", 0.1519, 0.1397, 0], ["Ru", "2b", 0, 0, 0.5], ["Ru", "4g", 0.1675, 0.3928, 0], ["Ru", "4h", 0.1144, 0.7343, 0.5], ["Si", "2d", 0, 0.5, 0.5]]}}, "values": {"formation_energy_eV_per_atom": -0.443, "energy_above_hull_meV_per_atom": 0, "cohesive_energy_eV_per_atom": 6.57, "band_gap_eV": 0.0, "states_at_fermi_level_per_eV_per_atom": 0.54, "unenhanced_sommerfeld_coefficient_mJ_per_K2_per_mol_of_atoms": 1.26, "density_g_per_cm3": 10.47, "volume_Å3_per_atom": 14.26, "magnetic_order": "none", "dimensions_of_bonding": 3, "is_polar": false, "nearest_neighbours_Å": {"Ru–Si": 2.51, "Nb–Ru": 2.63}, "neighbours": {"Nb": "10 Ru at 2.63 to 2.77 Å, 2 Si at 3.08 Å and 1 Nb at 3.40 Å", "Ru1": "4 Nb at 2.66 Å, 2 Si at 2.68 Å and 6 Ru (2 at 2.74 and 4 at 2.90 Å)", "Ru2": "2 Si at 2.51 Å, 4 Nb (2 at 2.65, 1 at 2.70 and 1 at 2.76 Å) and 7 Ru at 2.86 to 2.92 Å", "Ru3": "1 Si at 2.57 Å, 4 Nb (2 at 2.63 and 2 at 2.77 Å) and 7 Ru at 2.69 to 2.87 Å [cuboctahedron]", "Si": "8 Ru (4 at 2.51, 2 at 2.57 and 2 at 2.68 Å) and 4 Nb at 3.08 Å"}, "lowest_mixture_of_other_formulas": [{"formula": "NbRuSi", "space_group": "Pnma", "share_of_atoms": 0.375, "formation_energy_eV_per_atom": -0.732, "structure_is_by_analogy": true}, {"formula": "Nb3Ru5", "space_group": "Pbam", "share_of_atoms": 0.333, "formation_energy_eV_per_atom": -0.292, "structure_is_from": "our own calculations"}, {"formula": "Ru", "share_of_atoms": 0.292}], "energy_above_that_mixture_meV_per_atom": -71}, "notes_on_the_results": {"notes": ["No lower state came from starting with parallel or opposed spins."]}, "run_times": {"relaxation_and_ground_state": ["The learned potential PET-MAD, first guess at the structure, which DFT may not use (16 atoms): 10 s on 4 vCPUs (Intel Xeon).", "r²SCAN single point, 3 runs (16 atoms): from 12 s (180 k-points, light settings) to 20 s (48 k-points, spin-polarised) on 4 vCPUs (AMD EPYC), summing to 45 s.", "r²SCAN single point, 10 runs: from 7 s (16 atoms, 168 k-points, spin-polarised, light settings) to 32 s (32 atoms, 90 k-points, spin-polarised, light settings) on 16 vCPUs (AMD EPYC), summing to 2.8 min.", "r²SCAN relaxation (16 atoms, 168 k-points, 6 steps): 14 s on 16 vCPUs (AMD EPYC).", "r²SCAN single point with band energies (16 atoms, 210 k-points, bands at 198 k-points): 21 s on 16 vCPUs (AMD EPYC).", "Together these used 57 vCPU-minutes."]}}